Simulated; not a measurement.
{"material": "amorphous SiO₂/largely crystalline HfO₂ with an oxide layer of 50% Ac and 50% Ge", "family": "dipole layers between amorphous silica and largely crystalline hafnia", "design": {"dopant": "Ge", "codopant": "Ac", "share": 50}, "added_cations_1e14_per_cm2": {"Ac": 3.63, "Ge": 3.63}, "method": "Learned potentials made this structure. NEP89 quenched the two films, and PET-MAD relaxed them, and then, with every mass set to 25 u, melted the middle of the stack at 5000 K, held it at 3200 K for 4.5 ps, cooled it to 1400 K in 9 ps and then to 100 K, and relaxed it. r²SCAN at 500 eV (PAW, Γ point, dipole correction) then relaxed it for up to 12 steps, towards 0.12 eV/Å. Atoms tagged 0 stayed where the potentials put them, and those tagged 2 moved as one body. The undoped stacks' and crystalline oxides' values were calculated beforehand in the DFT code, with the same PAW files. A threshold shift is the vacuum step of a blank, which is the same stack with a layer of HfO₂, less this stack's.", "check_against_measurements": "This method missed its check: for six elements, differences between mean shifts were 0.32 V off, where 0.25 was allowed and predicting no change gives 0.44. That supports a large change's direction, and not its size. The other quantities are unchecked. No measured shift was compared for Ac. No measured shift was compared for Ge.", "limits": "There is no silicon channel, gate metal or fixed charge, and the layer was put at the interface by hand. The potentials have no explicit long-range electrostatics. PET-MAD's energies favour large dipoles more than r²SCAN's do, so it probably exaggerates differences between layers. The slab's free faces can set its gap. The melt's height is fixed by an assumed volume for each oxide, which the added thickness mostly repeats.", "note": "This is one small glass. Its step scatters from glass to glass by 0.6 to 1.2 V, depending on the layer, so only the mean of many is a prediction. A state's shares are as the DFT code divides it among the atoms, and another division would give other shares.", "zero_of_the_shifts": "The blank only adds HfO₂ to HfO₂, which should shift nothing, yet its vacuum step lies 0.26 ± 0.05 V from that of the stack with no layer, for an unknown cause. So the zero of these shifts is unsure by about that much, and those from the blank were mostly more negative than the measured ones.", "threshold_shift_of_all_cells_V": {"mean": -0.442, "standard_error": 0.082, "cells": 124, "mean_from_the_stack_with_no_layer": -0.177}, "r2SCAN": {"vacuum_step_hafnia_less_silica_eV": -1.814, "slab_gap_eV": 3.606, "highest_filled_state_shares": {"O": 0.94, "Si": 0.01, "Hf": 0.02, "Ac": 0.01, "Ge": 0.02}, "lowest_empty_state_shares": {"O": 0.52, "Si": 0.04, "Hf": 0.18, "Ac": 0.03, "Ge": 0.23}, "threshold_shift_V": 0.188, "largest_force_left_eV_per_angstrom": 0.11, "dopants": {"Ac": {"effective_coordination_number": 5.53, "oxygen_bond_angstrom": 2.519, "share_of_its_oxygens_on_Si": 0.37, "share_of_its_oxygens_on_Hf": 0.37}, "Ge": {"effective_coordination_number": 3.95, "oxygen_bond_angstrom": 1.762, "share_of_its_oxygens_on_Si": 0.29, "share_of_its_oxygens_on_Hf": 0.29}}, "Si_O_Si_bridges": 44, "oxygens_on_one_Si": 8, "O_O_bonds": 0}, "structure_from_the_learned_potentials": {"cell_angstrom": [10.5, 10.5, 30.0], "elements": "O Si O O O O O O O O O O O Si Si Si O O Si Si O O O O Si Si O Si Si O Si O Si O O O O Si O Si Si O O O Si O O O O O Si O O O O O O O Si O Si O Si O O Si Si Si Si O O O O Hf O O O Hf O O O Hf O O Hf O O Hf Hf O O Hf O O O O Hf O O O O Hf Hf O Hf O Hf Hf O Hf O O O Hf O O Hf O O Hf O O O Hf Hf O Hf O O O O Hf Hf O O Hf O O O O O Hf O O O O Ac O Ge Ge O O O O O O O O Ac O O Ge Ge Ac Ac O", "tags": "1001100011101111001100100000111001101100011111010110100111100001110011001211212221112211222111111221212222212112122211212211211122122112211122211111111111111111111111", "positions_angstrom": [[7.668, 9.984, 12.231], [8.002, 7.991, 6.383], [7.133, 3.147, 7.754], [8.117, 6.325, 9.638], [2.392, 6.112, 11.482], [8.863, 3.274, 5.846], [6.727, 7.056, 5.996], [1.797, 2.548, 8.833], [9.086, 8.034, 13.179], [6.236, 3.73, 12.268], [2.28, 10.224, 11.807], [3.029, 1.208, 6.919], [10.386, 9.785, 11.808], [6.046, 10.217, 12.266], [10.165, 2.384, 12.374], [2.989, 6.026, 13.002], [7.755, 9.486, 5.721], [6.931, 1.698, 5.497], [6.015, 5.35, 12.296], [1.842, 0.267, 13.294], [6.109, 5.636, 8.129], [7.339, 0.576, 7.857], [0.081, 2.332, 10.826], [2.779, 5.827, 8.734], [5.842, 5.8, 6.542], [6.678, 1.872, 8.624], [9.803, 2.257, 8.302], [6.895, 0.259, 6.298], [4.864, 8.914, 9.696], [0.288, 5.424, 15.043], [1.026, 4.187, 14.27], [10.271, 7.116, 8.514], [10.006, 3.238, 6.983], [1.337, 9.607, 14.422], [4.583, 5.741, 12.961], [5.298, 10.439, 6.301], [5.872, 5.774, 10.769], [7.034, 2.386, 11.77], [10.113, 4.796, 7.429], [2.876, 5.554, 7.135], [8.895, 7.682, 9.172], [7.081, 2.149, 10.167], [0.156, 3.798, 12.961], [5.399, 9.94, 10.803], [8.955, 9.03, 11.966], [0.809, 0.191, 9.519], [8.03, 8.326, 7.967], [1.416, 8.164, 10.168], [1.516, 6.285, 6.55], [5.305, 9.549, 13.473], [1.12, 9.66, 10.759], [4.183, 9.732, 8.466], [5.974, 1.354, 12.436], [0.881, 2.665, 6.334], [4.234, 6.1, 6.411], [8.85, 8.634, 10.407], [0.679, 8.185, 16.548], [3.841, 7.826, 10.272], [2.539, 6.925, 10.06], [3.01, 3.944, 6.941], [10.464, 6.344, 7.09], [6.355, 4.455, 5.726], [4.367, 0.51, 7.504], [0.531, 1.278, 13.228], [2.552, 7.213, 14.037], [6.522, 6.414, 9.454], [2.219, 2.569, 7.253], [7.271, 3.165, 6.141], [0.463, 1.793, 9.372], [6.072, 7.951, 9.291], [9.401, 7.14, 6.084], [5.075, 1.674, 8.407], [7.308, 1.911, 20.852], [9.145, 10.033, 24.075], [3.911, 6.893, 20.711], [9.177, 2.211, 19.117], [5.644, 8.569, 22.682], [9.124, 6.123, 20.391], [2.144, 0.792, 22.495], [2.145, 3.318, 22.684], [7.395, 0.826, 24.451], [7.397, 8.639, 18.81], [0.43, 9.886, 20.635], [9.133, 7.331, 18.785], [7.394, 7.451, 22.972], [3.893, 6.077, 24.443], [10.208, 4.274, 17.609], [3.86, 2.858, 18.741], [2.145, 10.034, 24.077], [3.896, 8.885, 24.503], [9.143, 0.787, 22.492], [5.571, 0.446, 20.366], [2.438, 4.282, 19.308], [8.888, 3.407, 15.069], [2.158, 9.732, 18.715], [7.447, 9.314, 17.031], [7.183, 3.042, 19.118], [3.895, 0.827, 24.447], [2.145, 8.568, 22.684], [7.4, 7.228, 20.854], [5.645, 6.044, 22.49], [2.014, 5.917, 20.366], [3.894, 2.202, 22.976], [9.144, 3.312, 22.687], [5.645, 4.786, 24.072], [7.392, 3.637, 24.502], [3.893, 7.453, 22.973], [0.439, 3.268, 19.188], [7.394, 8.885, 24.498], [3.824, 8.435, 19.085], [5.384, 9.678, 18.677], [0.396, 3.634, 24.502], [7.66, 4.822, 19.991], [5.646, 10.036, 24.075], [9.146, 8.564, 22.684], [0.392, 6.075, 24.452], [9.199, 0.596, 20.344], [3.815, 1.86, 20.679], [9.148, 6.036, 22.491], [2.111, 0.523, 20.387], [2.139, 6.041, 22.493], [3.895, 3.636, 24.501], [2.114, 7.182, 18.852], [0.431, 8.562, 19.017], [0.394, 7.447, 22.977], [7.408, 9.958, 20.346], [5.812, 5.943, 20.298], [9.42, 9.874, 18.686], [0.395, 8.884, 24.503], [7.394, 6.078, 24.443], [0.187, 4.79, 20.447], [2.144, 4.785, 24.075], [7.393, 2.2, 22.977], [1.88, 1.842, 18.716], [3.822, 9.726, 20.664], [0.395, 2.199, 22.976], [5.644, 3.319, 22.681], [9.412, 0.797, 15.947], [5.756, 4.766, 15.459], [0.406, 7.285, 20.781], [5.647, 0.793, 22.495], [9.145, 4.784, 24.075], [0.392, 0.824, 24.447], [7.537, 2.972, 17.226], [6.634, 1.413, 15.203], [8.351, 6.043, 16.014], [5.432, 9.744, 15.776], [2.496, 4.631, 13.698], [6.807, 6.042, 15.023], [8.139, 2.001, 15.881], [6.504, 7.704, 15.266], [5.28, 4.261, 19.312], [2.988, 1.009, 14.158], [3.768, 2.344, 16.843], [5.71, 7.234, 18.808], [1.32, 3.065, 15.357], [3.374, 8.669, 16.441], [5.625, 1.744, 18.841], [9.058, 8.633, 15.401], [7.161, 5.917, 13.265], [0.483, 1.943, 20.867], [2.048, 8.227, 15.413], [9.512, 4.715, 16.066], [4.67, 2.88, 14.662], [1.398, 1.055, 16.338], [8.532, 2.283, 12.396]]}, "structure_after_r2SCAN": {"cell_angstrom": [10.5, 10.5, 30.0], "elements": "O Si O O O O O O O O O O O Si Si Si O O Si Si O O O O Si Si O Si Si O Si O Si O O O O Si O Si Si O O O Si O O O O O Si O O O O O O O Si O Si O Si O O Si Si Si Si O O O O Hf O O O Hf O O O Hf O O Hf O O Hf Hf O O Hf O O O O Hf O O O O Hf Hf O Hf O Hf Hf O Hf O O O Hf O O Hf O O Hf O O O Hf Hf O Hf O O O O Hf Hf O O Hf O O O O O Hf O O O O Ac O Ge Ge O O O O O O O O Ac O O Ge Ge Ac Ac O", "tags": "1001100011101111001100100000111001101100011111010110100111100001110011001211212221112211222111111221212222212112122211212211211122122112211122211111111111111111111111", "positions_angstrom": [[7.723, 9.94, 12.286], [8.002, 7.991, 6.383], [7.133, 3.147, 7.754], [8.104, 6.353, 9.683], [2.277, 6.129, 11.42], [8.863, 3.274, 5.846], [6.727, 7.056, 5.996], [1.797, 2.548, 8.833], [9.089, 7.868, 13.011], [6.188, 3.696, 12.24], [2.268, 10.2, 11.745], [3.029, 1.208, 6.919], [10.422, 9.725, 11.778], [6.089, 10.155, 12.216], [10.079, 2.308, 12.35], [2.822, 5.994, 12.946], [7.755, 9.486, 5.721], [6.931, 1.698, 5.497], [5.888, 5.298, 12.298], [1.725, 0.124, 13.234], [6.109, 5.636, 8.129], [7.339, 0.576, 7.857], [0.066, 2.273, 10.821], [2.779, 5.827, 8.734], [5.842, 5.8, 6.542], [6.678, 1.872, 8.624], [9.803, 2.257, 8.302], [6.895, 0.259, 6.298], [4.866, 8.891, 9.672], [0.003, 5.36, 15.01], [0.8, 4.174, 14.229], [10.271, 7.116, 8.514], [10.006, 3.238, 6.983], [1.146, 9.477, 14.331], [4.389, 5.576, 12.888], [5.298, 10.439, 6.301], [5.845, 5.787, 10.781], [6.968, 2.346, 11.759], [10.113, 4.796, 7.429], [2.876, 5.554, 7.135], [8.895, 7.682, 9.172], [7.076, 2.165, 10.15], [-0.042, 3.756, 12.919], [5.516, 9.898, 10.721], [8.98, 8.975, 11.908], [0.798, 0.184, 9.459], [8.03, 8.326, 7.967], [1.429, 8.183, 10.057], [1.516, 6.285, 6.55], [5.343, 9.362, 13.336], [1.122, 9.65, 10.682], [4.183, 9.732, 8.466], [5.922, 1.277, 12.35], [0.881, 2.665, 6.334], [4.234, 6.1, 6.411], [8.842, 8.725, 10.326], [0.248, 8.116, 16.39], [3.837, 7.83, 10.3], [2.534, 6.939, 10.024], [3.01, 3.944, 6.941], [10.464, 6.344, 7.09], [6.355, 4.455, 5.726], [4.367, 0.51, 7.504], [0.475, 1.226, 13.215], [2.416, 7.171, 13.999], [6.508, 6.403, 9.464], [2.219, 2.569, 7.253], [7.271, 3.165, 6.141], [0.46, 1.784, 9.359], [6.026, 7.909, 9.202], [9.401, 7.14, 6.084], [5.075, 1.674, 8.407], [6.843, 1.731, 20.657], [8.647, 9.826, 23.856], [3.419, 6.709, 20.476], [8.706, 2.051, 18.943], [5.146, 8.363, 22.462], [8.622, 5.98, 20.151], [1.647, 0.586, 22.276], [1.647, 3.111, 22.464], [6.897, 0.62, 24.232], [6.904, 8.548, 18.51], [-0.055, 9.714, 20.424], [8.628, 7.191, 18.552], [6.896, 7.244, 22.752], [3.395, 5.87, 24.224], [9.818, 4.142, 17.475], [3.391, 2.708, 18.598], [1.647, 9.828, 23.857], [3.398, 8.678, 24.284], [8.645, 0.58, 22.273], [5.067, 0.244, 20.139], [1.96, 4.124, 19.155], [8.569, 3.334, 14.936], [1.629, 9.595, 18.461], [6.998, 9.465, 16.85], [6.71, 2.884, 18.927], [3.397, 0.62, 24.227], [1.647, 8.361, 22.465], [6.908, 7.053, 20.656], [5.147, 5.837, 22.271], [1.524, 5.771, 20.146], [3.396, 1.995, 22.757], [8.646, 3.106, 22.468], [5.147, 4.579, 23.853], [6.894, 3.43, 24.282], [3.395, 7.246, 22.754], [-0.031, 3.114, 19.047], [6.896, 8.678, 24.279], [3.325, 8.258, 18.71], [4.901, 9.519, 18.428], [-0.102, 3.427, 24.282], [7.175, 4.68, 19.744], [5.148, 9.829, 23.856], [8.648, 8.357, 22.464], [-0.106, 5.868, 24.232], [8.699, 0.422, 20.13], [3.333, 1.677, 20.504], [8.65, 5.83, 22.271], [1.625, 0.328, 20.158], [1.641, 5.834, 22.274], [3.397, 3.429, 24.282], [1.592, 7.012, 18.624], [-0.069, 8.403, 18.789], [-0.104, 7.241, 22.758], [6.901, 9.779, 20.118], [5.321, 5.805, 20.05], [8.917, 9.713, 18.497], [-0.103, 8.677, 24.284], [6.896, 5.871, 24.224], [-0.309, 4.643, 20.272], [1.646, 4.578, 23.855], [6.896, 1.993, 22.758], [1.415, 1.698, 18.551], [3.314, 9.545, 20.369], [-0.103, 1.992, 22.756], [5.146, 3.112, 22.462], [9.033, 0.726, 15.744], [5.338, 4.718, 15.516], [-0.099, 7.127, 20.567], [5.149, 0.586, 22.275], [8.647, 4.578, 23.856], [-0.106, 0.618, 24.228], [7.146, 2.87, 17.064], [6.236, 1.401, 15.032], [8.002, 5.954, 15.974], [4.949, 9.781, 15.617], [2.246, 4.64, 13.623], [6.401, 5.976, 15.103], [7.754, 1.928, 15.702], [6.097, 7.624, 15.4], [4.805, 4.102, 19.118], [2.884, 0.766, 14.16], [3.377, 2.153, 16.728], [5.239, 7.072, 18.56], [1.208, 3.041, 15.258], [3.012, 8.373, 16.489], [5.162, 1.583, 18.672], [8.576, 8.565, 15.204], [6.898, 5.917, 13.372], [-0.009, 1.758, 20.679], [1.691, 8.071, 15.363], [9.159, 4.641, 15.941], [4.224, 2.91, 14.568], [1.004, 0.95, 16.172], [8.461, 2.164, 12.365]]}, "run_times": ["melt and quench of 2 cells with the learned potential PET-MAD, 64 runs (166 atoms): 2,563 to 6,130 s each on 4 vCPUs (AMD EPYC, Intel Xeon).", "r²SCAN relaxation, 128 runs (166 atoms): 280 to 3,673 s each on 16 vCPUs (AMD EPYC, Intel Xeon).", "HSE06 single point, 4 runs (166 atoms): 729 to 1,142 s each on 16 vCPUs (AMD EPYC)."]}